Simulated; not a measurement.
{"step": "C–H + H on an anion → bare C + H₂, in a cell of charge +1", "site": "a dangling bond on C, backed by three Si", "place": "0.8 Å into the 4H-SiC from interface 2, the C face, (000-1), of 4H-SiC under SiO₂", "stack": "SiO₂ on the polar faces of 4H-SiC (model 3)", "series": ["H that takes the H off one passivated site (at H188, a dangling bond on C, backed by three Si) in a stack of SiO₂ on the polar faces of 4H-SiC (model 3), by that H", "the step X–H + H on an anion → bare X + H₂, in a cell of charge +1 (X is the site's own atom), at the dangling bonds in a stack of SiO₂ on the polar faces of 4H-SiC (model 3)"], "model": "The clean cell has 280 atoms and is 11.1 × 11.1 Å in the plane. It repeats 15 Å of 4H-SiC and 12 Å of amorphous SiO₂, with no vacuum. In the plane the 4H-SiC has r²SCAN's lattice constant (a = 3.078 Å). The film is one small, fully bonded network of about 2.2 g/cm³, which stands in for the glass. Interface 1 has 11 Si–O bonds to the film, with one C adatom on a hollow between three Si (the H3 site). Interface 2 has six C–Si and three C–O bonds to the film. The cell is one of 48 networks that were annealed by switching bonds under a model of springs, with eight H atoms on chosen sorts of site. The learned potential PET-MAD relaxed the lowest, and r²SCAN chose among eight for a low energy, a clean gap, a small field in the channel and a usual density. The cell was aged until 47 anneals and pushes with PET-MAD proposed nothing that r²SCAN put 0.01 eV lower. r²SCAN then relaxed its atoms and its period. A real interface has many local structures, and this is only one.", "method": "Plane-wave PAW DFT in our DFT code, with waves that fade out about a cutoff of 510 eV and end at 561, the one k-point (¼, ¼, ¼) and 0.01 eV of Gaussian smearing. A model of springs sketched routes for this step, with its possible partners and the sides from which they meet. A learned potential followed those, and proposed 3 routes. The meta-GGA r²SCAN took a single point at each one's top, and relaxed the ends of the lowest 1, with all atoms free in a fixed lattice. It ran a climbing-image nudged elastic band of five inner images on 1 of them. The screened hybrid HSE06 then relaxed that route's ends and band again. The values in the double range-separated hybrid HISS are single points on HSE06's structures. A charge's periodic images are removed by this study's own solution of Komsa and Pasquarello's model for layered dielectrics. A band edge is the bulk's in the same functional, lined up by the potential in its layer. Every functional's start, top and end were solved with a search for lower electronic states. This is one step at one site of one model, and another mechanism can be lower. The energies have no vibrations, tunnelling or temperature.", "known_errors": "Against 10 measured activation energies of H₂'s reaction with dangling bonds and of the H's loss, with zero-point terms, HSE06 was 0.35 eV off on average (16% of their size). That missed our marks, but beat predicting no change between like cases. The others' mean misses were: HISS 0.36 eV (17%), r²SCAN 0.39 eV (18%). At the Si and Ge of a channel, its barriers counted from H₂ in the gas were on average 0.33 eV too low (21%), and its energies to free an H atom 0.48 eV too high (18%). Some of the measured barriers count from H₂ dissolved in the oxide, which could move that first error by 0.1 eV (6%) either way. Those are all in Si, SiGe, SiC or SiO₂, and no other material's, passivant's or step's energy was checked. This stack's HSE06 barrier for holes from 4H-SiC into amorphous SiO₂, at its (0001) face, is 0.30 eV (11%) under the median of 4 laboratories' measurements, which span 1.1 eV. This stack's HSE06 barrier for electrons from the valence edge of 4H-SiC into amorphous SiO₂, at its (0001) face, is 1.05 eV (18%) under one laboratory's measurement. In 162 cases drawn at random, a wider search from another seed found a top over 0.1 eV lower in r²SCAN for 11, by up to 1.05 eV (65% of its barrier). In 124 cases, VASP's r²SCAN barrier on the same structures differed by 0.01 eV on average (0.9%). A site alone was relaxed once from the clean stack's structure, with no search for lower forms. ", "notes": ["In HSE06 the program warned that an end may lie above its minimum, which would make the barrier from it too low.", "In r²SCAN the end has a hole in the stack's own bands, or on atoms further from the site. Its energy then may depend on this thin cell, so no barrier or reaction energy uses it."], "conventions": "The reaction energy is the end's less the start's. Each is this route's own local minimum, with the reactants or the products side by side, and their lowest form can lie well under it. Atoms keep their numbers in the clean stack, but for added ones and the site's own H, which follow those, and z runs across the layers. Each near atom is given in one periodic image, so a bond may cross the cell's edge. An IAO charge is an atom's charge in our DFT code's intrinsic atomic orbitals. This thin cell's gap is wider than the bulk's, so it can hold a carrier on atoms that it would leave in a thick layer.", "bonds_in_HSE06": {"broken": ["C14–H281", "O228–H282"], "formed": ["H281–H282"]}, "barrier_eV": {"HSE06": 2.51, "HISS": 2.63, "r²SCAN": 2.18}, "reverse_barrier_eV": {"HSE06": 0.2, "HISS": 0.15}, "reaction_energy_eV": {"HSE06": 2.3, "HISS": 2.49}, "eV over the neutral dangling bond alone, H₂ in the gas and a hole at the valence edge of 4H-SiC": {"start": {"HSE06": -1.98, "HISS": -2.25, "r²SCAN": -1.33}, "top": {"HSE06": 0.53, "HISS": 0.38, "r²SCAN": 0.84}, "end": {"HSE06": 0.32, "HISS": 0.24}}, "agreement_of_the_functionals": {"spread_of_the_barrier": "0.45 eV, or 18% of HSE06's barrier", "all_give_the_reaction_energy_one_sign": true}, "paths": {"HSE06": {"distance_along_it_angstrom": [0.0, 1.04, 3.02, 4.75, 7.44, 8.12, 9.19], "uncorrected_energy_eV": [0.0, 0.1, 2.58, 2.5, 2.39, 2.44, 2.4], "lengths_angstrom": {"C14–H281": [1.1, 1.11, 2.11, 2.81, 4.46, 4.58, 3.91], "O228–H282": [0.99, 1.89, 2.62, 3.0, 3.62, 3.21, 3.59], "H281–H282": [1.51, 1.44, 0.75, 0.74, 0.74, 0.74, 0.74]}}, "r²SCAN": {"distance_along_it_angstrom": [0.0, 1.02, 2.37, 3.74, 5.05, 6.43, 7.64], "uncorrected_energy_eV": [0.0, 0.01, 0.07, 2.25, 2.09, 2.03, 1.98], "lengths_angstrom": {"C14–H281": [1.1, 1.11, 1.12, 1.56, 2.38, 3.19, 3.87], "O228–H282": [1.0, 1.88, 2.58, 2.54, 2.81, 3.2, 3.53], "H281–H282": [1.49, 1.43, 1.41, 0.79, 0.74, 0.74, 0.74]}}}, "hydrogen's_vibrations_in_r²SCAN": {"moving_atoms_with_all_others_held": ["H281", "H282"], "harmonic_modes_per_cm": {"start": [558, 816, 1088, 1314, 2869, 2990], "top": ["326i", 270, 426, 476, 798, 3530], "end": [124, 278, 358, 509, 649, 4414]}, "zero_point_energy_to_add_eV": {"barrier": {"H": -0.256, "D": -0.181}, "reverse_barrier": {"H": -0.052, "D": -0.036}, "reaction_energy": {"H": -0.205, "D": -0.145}}}, "rates": {"about": "Estimates as (kT/h) exp(−barrier/kT), with any zero-point term above, and with no entropy or tunnelling. They are for atoms that already lie as at that end, so the supply of a reactant isn't in them. A barrier under 0.15 eV has none, nor has a path with no top between its ends, or an end that is held or that lies over a dip. The isotope ratio is from the harmonic partition functions of the modes above. An error of 0.1 eV is a factor of 18 at 125 °C, and of 6 at 400 °C.", "forward at 125 °C": {"log10_per_second": {"HSE06": -15.6, "HISS": -17.1, "r²SCAN": -11.4}, "spread_in_decades": 5.7, "rate_over_that_with_D_for_every_moving_H": 6.3}, "forward at 400 °C": {"log10_per_second": {"HSE06": -3.7, "HISS": -4.6, "r²SCAN": -1.3}, "spread_in_decades": 3.3, "rate_over_that_with_D_for_every_moving_H": 2.7}}, "electrons_in_HSE06": {"gap of 4H-SiC, eV": 3.13, "start": {"iao_charges": {"H281": 0.18, "H282": 0.41, "C14": -1.0, "O228": -0.74}}, "top": {"iao_charges": {"H281": 0.05, "H282": 0.03, "C14": -0.56, "O228": -0.93}, "localised orbitals over the valence edge of 4H-SiC": [{"eV": 0.57, "spin": "both", "filling": 0.0, "largest_shares": {"C14": 0.52}}]}, "end": {"iao_charges": {"H281": -0.02, "H282": 0.02, "C14": -0.56, "O228": -0.92}, "localised orbitals over the valence edge of 4H-SiC": [{"eV": 0.33, "spin": "both", "filling": 0.0, "largest_shares": {"C14": 0.53}}]}}, "ends_in_HSE06": {"start": [{"atom": "H281", "bonds_angstrom": {"C14": 1.098}}, {"atom": "H282", "bonds_angstrom": {"O228": 0.993}}, {"atom": "C14", "bonds_angstrom": {"H281": 1.098, "Si28": 1.878, "Si25": 1.886, "Si18": 1.887}, "bond_angles_degrees": [95.1, 109.8, 110.2, 110.7, 111.4, 118.3]}, {"atom": "O228", "bonds_angstrom": {"H282": 0.993, "Si207": 1.726, "Si210": 1.733}, "bond_angles_degrees": [105.2, 106.3, 148.4]}], "end": [{"atom": "H281", "bonds_angstrom": {"H282": 0.742}}, {"atom": "H282", "bonds_angstrom": {"H281": 0.742}}, {"atom": "C14", "bonds_angstrom": {"Si28": 1.859, "Si25": 1.862, "Si18": 1.866}, "bond_angles_degrees": [117.1, 118.7, 118.8]}, {"atom": "O228", "bonds_angstrom": {"Si210": 1.602, "Si207": 1.604}, "bond_angles_degrees": [155.1]}]}, "near_atoms_in_HSE06_angstrom": {"start": {"H282": [-1.87, 0.12, -0.07], "H281": [-0.73, 0.91, 0.52], "H189": [1.93, 0.0, 0.47], "C14": [-0.97, 0.75, 1.58], "H187": [-0.08, -2.2, 0.45], "O228": [-2.3, -0.28, -0.87], "O266": [-1.34, 1.93, -1.33], "Si18": [0.74, 1.24, 2.21], "O256": [-0.41, 0.02, -2.68], "Si25": [-1.4, -0.99, 2.15], "Si207": [-1.76, 0.67, -2.21], "H185": [1.17, 2.96, 0.52], "C4": [1.16, 2.95, 1.61], "Si210": [-3.32, -1.55, -0.28], "Si28": [-2.24, 2.0, 2.17], "O244": [1.8, -1.24, -3.1], "C9": [-3.14, -1.46, 1.52], "Si204": [0.36, -0.93, -3.74], "O274": [-2.75, -2.88, -0.92], "O220": [3.81, -1.18, -1.36], "O235": [2.48, -3.39, 0.17], "H186": [-3.96, 1.51, 0.48], "C33": [0.73, 1.24, 4.08], "C40": [-1.41, -0.98, 4.02], "O268": [-2.95, 0.89, -3.22], "C10": [-3.96, 1.49, 1.58], "C43": [-2.25, 1.99, 4.04], "O263": [-4.72, -1.25, -0.96]}, "top, those over 0.1 Å from the start": {"H282": [0.0, 0.0, 0.0], "H281": [-0.25, 0.7, -0.09], "C14": [-0.97, 0.72, 1.89], "O228": [-2.37, -0.38, -1.05], "O256": [-0.43, 0.14, -2.74], "Si210": [-3.28, -1.51, -0.37], "O268": [-2.91, 1.06, -3.22], "O263": [-4.78, -1.35, -0.92]}, "end, those over 0.1 Å from the start": {"H282": [1.17, -1.77, -0.95], "H281": [0.62, -1.28, -1.02], "C14": [-1.01, 0.72, 1.91], "O228": [-2.18, -0.48, -1.02], "O266": [-1.32, 1.86, -1.14], "O256": [-0.3, 0.17, -2.74], "Si207": [-1.69, 0.61, -2.09], "Si210": [-3.23, -1.51, -0.37], "O244": [1.89, -1.14, -3.26], "O274": [-2.86, -2.96, -0.88], "O268": [-2.81, 1.02, -3.17]}}, "run_times": ["r²SCAN relaxation in our DFT code (280 atoms): 40 s on 16 vCPUs (AMD EPYC).", "r²SCAN single point with a search for lower states in our DFT code, 5 runs (279 to 281 atoms): 90 to 1,406 s each on 16 vCPUs (AMD EPYC, Intel Xeon).", "sketches of the reaction's routes from a model of springs: 4 s on 2 vCPUs (Intel Xeon).", "searches for saddles and their ends with a learned potential, and not DFT (281 atoms): 147 s on one shared H100.", "r²SCAN single point in our DFT code, 3 runs (281 atoms): 38 to 75 s each on 16 vCPUs (AMD EPYC, Intel Xeon).", "r²SCAN relaxation of a reaction's end in our DFT code, 3 runs (279 to 281 atoms): 120 to 375 s each on 16 vCPUs (AMD EPYC, Intel Xeon).", "r²SCAN elastic band in our DFT code (281 atoms): 963 s on 16 vCPUs (AMD EPYC).", "HSE06 relaxation in our DFT code (280 atoms): 263 s on 16 vCPUs (AMD EPYC).", "HSE06 single point with a search for lower states in our DFT code (280 atoms): 31 s on one H200.", "HSE06 relaxation of a reaction's end in our DFT code, 2 runs (281 atoms): 599 to 682 s each on 16 vCPUs (Intel Xeon).", "HSE06 elastic band in our DFT code (281 atoms): 5,750 s on 32 vCPUs (Intel Xeon).", "HSE06 single point with a search for lower states in our DFT code, 3 runs (281 atoms): 598 to 1,666 s each on 32 vCPUs (Intel Xeon).", "HSE06 relaxation of a reaction's end in our DFT code (279 atoms): 21 s on one H100.", "HSE06 single point with a search for lower states in our DFT code (279 atoms): 32 s on one H100.", "HISS single point with a search for lower states in our DFT code, 3 runs (281 atoms): 549 to 1,037 s each on 32 vCPUs (AMD EPYC, Intel Xeon).", "HISS single point with a search for lower states in our DFT code (280 atoms): 70 s on one H200.", "HISS single point with a search for lower states in our DFT code (279 atoms): 45 s on one H100.", "r²SCAN displacements of hydrogen in our DFT code, 3 runs (281 atoms): 255 to 560 s each on 16 vCPUs (AMD EPYC, AMD EPYC 9755, Intel Xeon)."]}